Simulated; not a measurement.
{"formula": "Nb14WPt", "space_group": "Cmmm", "property": "optical response and colour of a metal", "method": {"name": "r²SCAN", "program": "dft", "known_error": "In our tests on 21 metals, its reflectance near 633 nm missed the measured one by 4 percentage points in the median, but by 19 to 28 in copper, TiN and AuAl₂, and in an earlier test by 38 in VN."}, "notes": ["The spectrum is that of independent particles, without local fields or spin–orbit coupling. The free electrons' damping isn't calculated, but taken as 0.1 eV. The transitions between bands are smeared by 0.1 eV, and their lifetimes, which would smooth peaks and dips, are left out.", "A reflectance is a flat surface's at normal incidence, and the colour is that of its mirror reflection in daylight. They and ε are means over polarisations. The film is free-standing and has that mean ε, and the sunlight is AM1.5G. The sphere is far smaller than the wavelength, and a value for a range is a mean over photon energy.", "The lowest plasmon is taken as the first energy at which ε₁ rises through zero with an ε₂ under 2, or under 5 if that zero is sharp. The strongest peak of energy loss can lie far higher. Over 8 eV ε₁ often grazes zero, so the plasmon can be many eV wide, and another zero could have counted. Its energy hasn't been tested against measurement."], "values": {"unscreened_plasma_energy_of_free_electrons_eV": 5.76, "least_unscreened_plasma_energy_over_polarisations_eV": 5.05, "polarisation_of_plasmon_and_onset": "along a", "lowest_plasmon_eV": 11.24, "interband_onset_eV": null, "reflectance_percent": {"450 nm": 57, "550 nm": 61, "633 nm": 64, "650 nm": 65}, "permittivity_at_633_nm": {"ε1": -8.4, "ε2": 25}, "interband_ε2": {"0.5 eV": 114, "0.75 eV": 64, "1 eV": 50, "1.25 eV": 37, "1.5 eV": 29, "2 eV": 25, "3 eV": 19, "5 eV": 18}, "plasmonic_quality_−ε1/ε2_at_633_nm": 0.33, "colour_CIELAB": {"L*": 83, "a*": 1, "b*": 4, "C*": 4}, "sunlight_absorbed_by_an_opaque_piece_percent": 31, "daylight_through_a_10_nm_film_percent": 18, "width_of_hyperbolic_range_eV": 0.0, "absorption_of_a_small_sphere_in_water_um2_per_um3": {"400 to 700 nm": 12, "700 to 1350 nm": 3.4}, "mean_interband_ε2_from_800_to_2500_nm": 53}, "structure": {"cell": {"a": 6.546, "b": 9.382, "c": 9.168}, "sites": [["Nb", "2a", 0, 0, 0], ["Nb", "2b", 0.5, 0, 0], ["Nb", "4e", 0.25, 0.25, 0], ["Nb", "4f", 0.25, 0.25, 0.5], ["Nb", "8n", 0, 0.2492, 0.2537], ["Nb", "8o", 0.2555, 0, 0.2538], ["W", "2c", 0.5, 0, 0.5], ["Pt", "2d", 0, 0, 0.5]], "relaxed_in": "r²SCAN", "starting_structure": "a calculated one from the Alexandria database"}, "ground_state": {"method": "r²SCAN", "program": "dft", "energy_above_hull_meV_per_atom": 18, "magnetic_order": "none"}, "notes_on_the_results": {"notes": ["The free electrons' plasma energy is 5.76 eV (6.7 along a, 5.4 along b and 5.0 along c). The plasmon is given for light polarised along a, where the crystal conducts best. With the transitions between bands, the lowest plasmon lies at 11.24 eV, where that polarisation's ε₁ rises through zero and ε₂, with the free electrons' part, is 1.6.", "Up to 8 eV, the mean ε₂ of the transitions between bands has a local peak of 21 at 4.7 eV. For light polarised along a, the ε₂ of the transitions between bands is already over 1 at 0.3 eV, the lowest energy that is looked at, so no onset is given. A clear window, in which it stays under 1 just above the plasmon, is looked for only where the plasmon lies under 5 eV.", "At 633 nm, depending on the polarisation, it reflects 65% along a, 62% along b and 65% along c, a contrast of 3 points.", "The absorption of a small sphere of it in water has no strong, clear peak between 0.5 and 5 eV, but rises to 27 μm² per μm³ by 5 eV. The sphere's plasmon needs ε₁ near −3.5 and a small ε₂.", "From 3.81 eV to 4.48 eV, ε₁ is negative for one polarisation and positive for another. But to count as hyperbolic it has to be larger in size than ε₂ in both, and no such range is 0.05 eV wide. Within that stretch it comes nearest at 4.00 eV, where ε is −1.2 + 15i along a, 1.2 + 16i along b and −0.71 + 15i along c."]}, "run_times": {"this_property": ["r²SCAN single point with independent-particle optics (16 atoms, 240 k-points, 120-point k-mesh for the optics, 274 bands, k·p interpolation between the k-points): 84 s on 16 vCPUs (AMD EPYC)."]}}